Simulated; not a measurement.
{"formula": "SiAs2Te4", "space_group": "R-3m", "property": "Seebeck coefficient against doping and temperature", "of": {"carriers": "holes"}, "method": {"name": "Boltzmann equation at a constant relaxation time, on r²SCAN's bands with spin–orbit coupling and without rVV10", "program": "The DFT code and BoltzTraP2 26.3.1", "known_error": "In our tests on six undoped semimetals at 300 K, it had the wrong sign in four, and missed the measured coefficients by 9 to 177 μV/K. In later tests with the DFT code on ScAs and WSi₂, whose bands overlap by over 1 eV, it had the right signs, and missed their small coefficients by up to 7 μV/K. Our only test on a doped crystal whose bands overlap by over 0.1 eV in r²SCAN was Cu₃SbSe₄, which is really a semiconductor, and there it missed measured coefficients by up to 340 μV/K."}, "notes": ["BoltzTraP2 interpolated the bands from 722 k-points that symmetry leaves distinct, and misses further points near the edges by about 3 meV.", "Each mass is that of one parabolic band with as many holes and the same conductivity or Seebeck coefficient. Those are of the holes alone, and count the undoped crystal's own among them.", "The values without an axis are for grains of all orientations side by side.", "While one sign of carrier conducts, the coefficient depends on how the relaxation time changes with energy, and not on its length. The second set of values has scattering in proportion to the density of states, which in doped crystals missed measurements by more, nearly always falling short, and sometimes had the wrong sign. Among undoped semimetals it had the measured sign in CoSi, NbP, NbAs, TaAs and ScAs, but on r²SCAN's bands not in Fe₂VAl.", "Doping only moves the Fermi level in the static crystal's bands, which is crude at 10²¹ per cm³. Phonon drag and polarons are left out, and whether the crystal can be so doped or so heated isn't calculated."], "caution": "Some of these results are doubtful; see the notes after them.", "structure": {"cell": {"a": 4.058, "c": 39.458}, "sites": [["Si", "3a", 0, 0, 0], ["As", "6c", 0, 0, 0.4227], ["Te", "6c", 0, 0, 0.1294], ["Te", "6c", 0, 0, 0.2918]], "relaxed_in": "r²SCAN+rVV10", "starting_structure": "a calculated one from the Alexandria database"}, "values": {"net_doping_per_cm3": [1e+18, 1e+19, 1e+20, 1e+21], "seebeck_coefficient_microvolt_per_K": {"300 K": [-17, -4, 92, 36], "600 K": [-3, 5, 69, 64], "900 K": [-21, -17, 18, 81]}, "seebeck_coefficient_with_scattering_by_density_of_states_microvolt_per_K": {"300 K": [6, 9, 4, 14], "600 K": [-7, -6, 3, 22], "900 K": [-7, -6, -1, 21]}, "seebeck_coefficient_by_axis_microvolt_per_K": {"a": {"300 K": [-45, -33, 87, 39], "600 K": [-27, -20, 50, 66], "900 K": [-37, -33, 2, 79]}, "c": {"300 K": [80, 87, 100, 30], "600 K": [82, 88, 120, 61], "900 K": [30, 34, 67, 87]}}, "conductivity_over_relaxation_time_1e18_per_ohm_m_s": {"300 K": [12, 12, 18, 100], "600 K": [24, 24, 26, 93], "900 K": [40, 40, 40, 85]}, "conductivity_over_relaxation_time_by_axis_1e18_per_ohm_m_s": {"a": {"300 K": [15, 14, 18, 110], "600 K": [28, 27, 28, 99], "900 K": [46, 46, 45, 90]}, "c": {"300 K": [8.3, 8.9, 19, 87], "600 K": [16, 16, 21, 80], "900 K": [28, 28, 30, 74]}}, "undoped_seebeck_coefficient_microvolt_per_K": {"300 K": -19, "600 K": -4, "900 K": -22}, "undoped_seebeck_coefficient_with_scattering_by_density_of_states_microvolt_per_K": {"300 K": 6, "600 K": -7, "900 K": -7}, "undoped_seebeck_coefficient_by_axis_microvolt_per_K": {"a": {"300 K": -46, "600 K": -28, "900 K": -37}, "c": {"300 K": 80, "600 K": 82, "900 K": 29}}, "undoped_conductivity_over_relaxation_time_1e18_per_ohm_m_s": {"300 K": 12, "600 K": 24, "900 K": 40}, "undoped_conductivity_over_relaxation_time_by_axis_1e18_per_ohm_m_s": {"a": {"300 K": 15, "600 K": 28, "900 K": 46}, "c": {"300 K": 8.3, "600 K": 16, "900 K": 28}}, "undoped_carriers_of_each_sign_per_cm3": {"300 K": 3.1e+19, "600 K": 8e+19, "900 K": 1.7e+20}, "fermi_level_below_the_valence_band_top_eV": {"300 K": [0.07, 0.07, 0.13, 0.3], "600 K": [0.07, 0.07, 0.11, 0.29], "900 K": [0.07, 0.07, 0.09, 0.27]}, "conductivity_mass_in_electron_masses": {"300 K": [0.15, 0.15, 0.17, 0.27], "600 K": [0.2, 0.2, 0.21, 0.31], "900 K": [0.25, 0.25, 0.26, 0.35]}, "seebeck_mass_in_electron_masses": {"300 K": [0.6, 0.62, 0.96, 1.2], "600 K": [1.0, 1.0, 1.1, 1.1], "900 K": [1.1, 1.1, 1.2, 1.1]}, "highest_power_factor_over_relaxation_time_1e10_W_per_m_K2_s": {"300 K": 31, "600 K": 56, "900 K": 57}, "doping_at_that_power_factor_per_cm3": {"300 K": 3e+20, "600 K": 5e+20, "900 K": 8e+20}, "seebeck_coefficient_at_that_power_factor_microvolt_per_K": {"300 K": 83, "600 K": 99, "900 K": 87}, "with_a_coefficient_of_at_least_100_microvolt_per_K": {"highest_power_factor_over_relaxation_time_1e10_W_per_m_K2_s": {"600 K": 56}, "doping_at_that_power_factor_per_cm3": {"600 K": 5e+20}, "seebeck_coefficient_at_that_power_factor_microvolt_per_K": {"600 K": 101}}, "overlap_of_these_bands_eV": 0.16}, "ground_state": {"method": "r²SCAN+rVV10", "program": "dft", "energy_above_hull_meV_per_atom": 113, "magnetic_order": "none"}, "notes_on_the_results": {"notes": ["The undoped crystal's own electrons and holes change the coefficient by 10 μV/K or more up to 10²⁰ per cm³ at 300 K, up to 10²⁰ at 600 K and up to 10²¹ at 900 K, and the second set's often at heavier doping and lower temperature too. Those values, of which some even have their sign reversed, hang on the overlap, and on giving electrons and holes the same relaxation time. r²SCAN can close a real gap. HSE06 gives these bands a gap of 0.02 eV.", "The bands have an overlap of 0.16 eV, against an overlap of 0.10 eV without spin–orbit coupling. A narrow gap or an overlap can change much with the method, and these results with it.", "Within 0.3 eV of their top, the valence bands have maxima at a point near k = (0.16, 0, 0.8) (6 valleys), at a point near k = (0.09, 0.17, 0.26) (12 valleys, 0.15 eV lower), at the zone-boundary point k = (0, 0, 1.5) (one valley, 0.21 eV lower) and at a point near k = (0, 0.06, 0.31) (6 valleys, 0.22 eV lower). Here k is in the reciprocal axes of the conventional cell. Valleys with a barrier of under 15 meV between them count as one.", "If the real crystal has a gap, even HSE06 may leave it too narrow or closed, since the structure was relaxed without one, which can move the bonds that set it.", "The undoped values hang on the overlap, and the coefficient above all on the assumption that electrons and holes have the same relaxation time. At 300 K the two sets disagree even in its sign, so the bands alone don't settle it.", "The highest power factor is sought among the dopings of 10¹⁷ to 10²¹ per cm³ that give the coefficient the carriers' own sign, and leave the Fermi level within 0.5 eV of the overlap. At 300, 600 and 900 K its coefficient is under 100 μV/K in size, so the carriers' own conduction of heat would leave a poor thermoelectric.", "The remaining notes are on the crystal's structure and ground state.", "The ground state's bands, in r²SCAN+rVV10, touch or overlap only slightly, and that functional can close a real gap."]}, "run_times": {"this_property": ["r²SCAN single point, 2 runs (7 atoms): 6 s (64 k-points) and 9 s (256 k-points) on 4 vCPUs (AMD EPYC).", "r²SCAN single point with band energies, 4 runs (7 atoms, 128 k-points): from 10 s (bands at 90 k-points) to 16 s (bands at 110 k-points) on 4 vCPUs (AMD EPYC), summing to 52 s.", "r²SCAN single point with band energies (7 atoms, 128 k-points, bands at 499 k-points): 8 s on 16 vCPUs (AMD EPYC).", "r²SCAN+SOC single point with band energies, 4 runs (7 atoms, 98 k-points): from 10 s (bands at 30 k-points) to 36 s (bands at 263 k-points) on 16 vCPUs, summing to 1.8 min.", "BoltzTraP2, band interpolation and Boltzmann transport (7 atoms, 8 bands, 722 irreducible k-points): 25 s on 4 vCPUs (AMD EPYC).", "BoltzTraP2, band interpolation and search for valleys (7 atoms, 8 bands, 722 irreducible k-points): 23 s on 4 vCPUs (AMD EPYC).", "Together these used 38 vCPU-minutes."]}}